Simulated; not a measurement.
{"formula": "ZnCr2TiO6", "space_group": "R3", "property": "orbital make-up of the electronic states", "method": {"name": "r²SCAN+U (U = 1 eV on Cr and 1.4 eV on Ti), with Löwdin's projections of the states", "program": "our DFT code", "known_error": "In our tests on eleven compounds of Cr to Ni, VASP's U, which acts on other orbitals than our DFT code's, gave the d states 1 to 9 points more of the valence edge, in one made the lowest empty state another band's, and moved the d states' centre up by up to 0.4 eV and the anion's p down by up to 0.6 in the five where those were compared, while another choice of orbitals often changes a share by 10 to 60% of itself."}, "notes": ["Our DFT code projects the states on free atoms' orbitals, made orthogonal by Löwdin's method, and our own script averages over energy, so counts and shares are approximate.", "A shell's centre is the mean energy of the middle 80% of its filled states, over all its element's atoms, and its marks are the means around their 10% and 90% points. Its count includes its share of the bonds, so a formally empty shell has one too.", "What a shell has below the lowest energy that is counted, as in the 2s bands of N, O and F, is left out, so its count can be short.", "In our tests against measurement (in arXiv:1505.05245 and arXiv:2007.11150), r²SCAN put the d states of Zn and Cd 1.6 to 3.2 eV too high.", "Energies are from the valence-band top, and states are counted down to −12 eV, or −17 for Zn 3d. A shell may have gaps between its marks, so its centre is a mean and needn't be a level. Weight in a distant band can pull a mark far out, and the centre too.", "The U lowers the filled states of the shell that it acts on and raises the empty ones, so these figures depend on its size.", "The shares of the highest filled and the lowest empty state are means over any states that are degenerate with them. Those within 0.3 eV can differ, since a flatter band nearby can outweigh that state.", "The rest of the states lies in shells that aren't named, such as most elements' outer s, or in no orbital, as between the atoms. Most metals' empty p shells aren't projected on, so their neighbours' counts and shares take in part of that weight.", "The remaining notes are on the crystal's structure and ground state.", "In our tests on oxides, the gap in r²SCAN with a U missed measured ones by 0.5 eV on average, and was about as often too wide as too narrow.", "r²SCAN+U can choose the wrong magnetic order, or give one to a crystal that really has none."], "values": {"filled_shells": {"Zn 3d": {"electrons_per_atom": 9.9, "centre_eV": -5.08, "lower_mark_eV": -6.1, "upper_mark_eV": -2.8}, "Cr 3d": {"electrons_per_atom": 4.1, "centre_eV": -2.32, "lower_mark_eV": -5.5, "upper_mark_eV": -0.2}, "Ti 3d": {"electrons_per_atom": 1.9, "centre_eV": -4.08, "lower_mark_eV": -6.0, "upper_mark_eV": -1.6}, "O 2p": {"electrons_per_atom": 5.0, "centre_eV": -3.58, "lower_mark_eV": -5.9, "upper_mark_eV": -1.4}}, "shares_within_0.3_eV_of_the_valence_band_top_percent": {"Cr 3d": 55, "O 2p": 37, "Ti 3d": 2, "Zn 3d": 2, "the rest": 4}, "shares_within_0.3_eV_of_the_conduction_band_bottom_percent": {"Ti 3d": 56, "Cr 3d": 29, "O 2p": 10, "the rest": 6}, "shares_of_the_highest_filled_state_percent": {"Cr 3d": 51, "O 2p": 41, "Zn 3d": 3, "the rest": 4}, "shares_of_the_lowest_empty_state_percent": {"Ti 3d": 67, "Cr 3d": 21, "O 2p": 6, "the rest": 6}, "other_spins_edge_below_the_valence_band_top_eV": 1.07, "other_spins_edge_above_the_conduction_band_bottom_eV": 0.01, "top_and_bottom_have_opposite_spins": true}, "structure": {"cell": {"a": 5.045, "c": 13.645}, "sites": [["Zn", "3a", 0, 0, 0], ["Cr", "3a", 0, 0, 0.2161], ["Cr", "3a", 0, 0, 0.7173], ["Ti", "3a", 0, 0, 0.5135], ["O", "9b", -0.0013, 0.3151, 0.1249], ["O", "9b", 0.0484, 0.6854, 0.2863]], "relaxed_in": "r²SCAN+U (U = 1 eV on Cr and 1.4 eV on Ti)", "starting_structure": "a calculated one from the Alexandria database"}, "ground_state": {"method": "r²SCAN+U", "program": "our DFT code", "energy_above_hull_meV_per_atom": 70, "magnetic_order": "ferromagnetic"}, "run_times": {"this_property": ["Our DFT code, r²SCAN+U single point with density of states (10 atoms, 6×6×6 k-mesh, 13×13×13 k-mesh for the density of states, spin-polarised): 52 s on 16 vCPUs (AMD EPYC)."]}}